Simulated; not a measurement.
{"formula": "BaV2TeO8", "space_group": "C2/m", "property": "spin–orbit splittings at the band edges", "method": {"name": "r²SCAN with spin–orbit coupling", "program": "dft", "known_error": "In our tests on 11 semiconductors with no atom heavier than tellurium, r²SCAN's split-off energies were typically 5% under the measured ones (in Carrier and Wei, arXiv:cond-mat/0403409), while its gaps are usually too narrow, and its spin splittings have had only one test against measurement (Sakano et al., arXiv:1205.3005)."}, "notes": ["The bands, and so the gap, were made self-consistent with spin–orbit coupling, with no atom moved.", "The crystal has an inversion, which with time reversal keeps every level twofold, so no band's spins are split.", "Coordinates of k are in the reciprocal axes of the conventional cell.", "The remaining notes are on the crystal's structure and ground state.", "The gap in r²SCAN is typically 20 to 30% too narrow, by our tests."], "caution": "The crystal's structure or ground state is in some doubt; see the notes after the results.", "structure": {"cell": {"a": 8.724, "b": 5.764, "c": 7.901, "beta": 93.76}, "sites": [["Ba", "2a", 0, 0, 0], ["V", "4i", 0.3766, 0, 0.7177], ["Te", "2c", 0, 0, 0.5], ["O", "4i", 0.2395, 0, 0.553], ["O", "4i", 0.3037, 0, 0.9058], ["O", "8j", 0.0133, 0.2479, 0.2973]], "relaxed_in": "r²SCAN", "starting_structure": "a calculated one from the Alexandria database"}, "values": {"r²SCAN_gap_without_the_coupling_eV": 1.78, "r²SCAN_gap_with_the_coupling_eV": 1.75, "valence_top_at": "Γ", "conduction_bottom_at": "near zone-boundary point k = (1, 0, 0)", "valence_spin_splitting_meV": 0, "valence_spin_splitting_coefficient_α_eV_Å": 0, "conduction_spin_splitting_meV": 0, "conduction_spin_splitting_coefficient_α_eV_Å": 0}, "ground_state": {"method": "r²SCAN", "program": "dft", "energy_above_hull_meV_per_atom": 63, "magnetic_order": "none"}, "notes_on_the_results": {"notes": ["Without the coupling, neither edge is a threefold level that lies clear of the other bands, so no split-off energy is given.", "The remaining notes are on the crystal's structure and ground state.", "Another structure of this formula, a measured one (COD 2014795) in space group P2_1/c, lies 60 meV per atom below the crystal."]}, "run_times": {"this_property": ["r²SCAN+SOC single point with band energies (12 atoms, 48 k-points, with a search for the band edges over many further k-points): 10 s on 16 vCPUs (AMD EPYC)."]}}